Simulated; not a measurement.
{"film": "amorphous Ga₂O₃", "defect": "one added O", "series": "Added O atoms in amorphous Ga₂O₃, from site to site", "method": "Plane-wave PAW DFT in our DFT code, at the one k-point (¼, ¼, ¼) and at the film's own fixed lattice. r²SCAN found the structures, with the middle of a smooth cutoff at 330 eV in the searches and then at 540 eV. HSE06, DD-PBE0 and HISS are single points at those structures, at 510 eV. DD-PBE0 has 1/ε∞ = 0.307 of exact exchange, by the film's calculated ε∞, and HISS is a double range-separated hybrid. An even number of electrons was relaxed without spin, and then tested for a lower magnetic state in r²SCAN, but in the hybrids only at a peroxide's saddles with a narrow gap. \"HSE06, relaxed\" is no single point, but has each structure converged again in HSE06. At each charge DFT relaxed starting structures about the site. Where a first round of those gave a form of the wanted sort, with an even number of electrons, a learned potential proposed more. The lowest form of that sort was taken, which needn't be the lowest in the cell. Where hops were searched, it then settled, step by step, into any lower minimum that it reaches with its charge kept, either over less than 0.2 eV or, if that minimum is no hop away, by a way no higher than its lowest hop. The film wasn't annealed about it. At −2 the added O is an oxide ion like the rest, and is taken to be the one that is left over when all O are matched to the perfect film's sites by the least movement. At 0 two O are bonded, as a peroxide. The first starts lay within about 3.5 Å of the chosen O, and were followed wherever they relaxed to. The charge −1, which has one hole within 4.2 Å of the added O, was searched from their forms. A single hole counts as trapped if two atoms have at least 0.45 of its spin in r²SCAN, by Hirshfeld's moments. r²SCAN tends to spread a hole, and to distort the film too little about it. It may find none where a hybrid would, and the hybrids' single points may bind one too weakly. That, or a missed form, would make the correlation energy U too low. So a hole was also relaxed in HSE06 directly, with the metals pushed back from one O near the defect, and the spin set there. It began from r²SCAN's lowest minimum, or from the form with no hole, and r²SCAN's starts may include its result. In \"HSE06, relaxed\", levels and comparisons between sites take the lower of the two forms, unless that hole went over 4.2 Å away. Where it's over 0.1 eV the lower, those comparisons leave out the other methods' values that involve this charge, as a film's means always do. They leave out those values in every method where HSE06's hole didn't stay at the defect, and r²SCAN's lies over 0.2 eV above one that spread or went elsewhere. A formation energy has the Fermi level at the same method's conduction edge, counts O from ½O₂ at rest, and has Kumagai and Oba's correction for a charge's images. A level (q/q′) is the Fermi level at which those charges' lowest forms tie. Unless they say otherwise, levels are counted from the same method's conduction edge in the perfect cell, with its atoms at rest, so a positive one is in the band. The valence edge is that cell's highest filled level, and a level under it means that the holes would rather be in the band. Two charges' forms may lie at different places, and what is calculated from both then includes the energy of that move. The edges are from a 2×2×2 mesh through Γ. Electrons that spread over more than a quarter of the atoms are the band's, and give no value. Atoms' charges and spins, lengths and harmonic wavenumbers are r²SCAN's, the last with all but the defect's own atoms held. A free energy adds the ideal gases, those atoms' modes and an O₂'s spin states, less the chosen O's three modes for each O of the film that those atoms include or replace, and no other change in the film's vibrations or edges. To see whether the glass itself had relaxed, each of r²SCAN's forms was undone and relaxed, which can miss a gain. A form one hop away wasn't, and may include one. It's the end of a hop that was recorded, and others may end lower. In, Ga and Zn count as bonded to O, F or N within 2.65, 2.35 and 2.5 Å, and to Cl within 0.35 more. Two anions are bonded within 2.1 Å, or 2.3 with Cl. A metal's count of O leaves out an added O₂. Its bond to O is broken or made if it passes that length by 0.15 Å on both sides. Coordinates are in Å from the middle of the defect's anions, or from the O that has most of a lone hole, as are a form's distances to the chosen site and to other forms. The film's change leaves out any atom that is added or taken out, with its bonds.", "film's_making": "The film is modelled by 8 cubic, periodic and stoichiometric cells of 180 atoms, with no surface and no hydrogen of their own. A learned potential cooled each from a melt, at 10 K/ps from 1,900 to 700 K, at no pressure. r²SCAN relaxed the cells to zero pressure, though a cube keeps a shear stress of about 1 GPa, and aged them: it put a vacancy (neutral, and +2) or a proton at each O, or a hydride beside each metal atom, relaxed, undid that and relaxed again, and kept any form that was over 0.04 eV lower with no O–O or metal–metal bond. A wider search can still find lower ones. A sputtered or ALD film isn't made so, and its structure may differ.", "known_errors": "At 30 sites of ten such defects in three compositions, r²SCAN's search was repeated with up to twice the starts and other random shakes. Of their 55 forms, 51 kept their energy within 0.05 eV. The other four differed by 0.3 to 0.5 eV (20 to 35% of r²SCAN's mean gap), two each way, so a search can miss a lower form. In cells four times as large, relaxed again in r²SCAN at the lower cutoff and with no new search, 55 formation energies moved by 0.13 eV, and 39 levels by 0.12 (root mean squares; both about 9% of that gap). Those of charged added O, of two holes and of two trapped electrons moved by up to 0.5. At the same structures, 16 r²SCAN levels differed in VASP by 0.04 eV, and 47 formation energies by 0.08 (root mean squares; 3 and 6% of that gap). From each method's conduction edge, 27 two-electron levels of added O, and of N, F or Cl in an O's place, lay on average 0.60 eV higher in r²SCAN than in the RPA with G₀W₀'s edge, and 0.42 higher in HSE06 (20 and 14% of G₀W₀'s gap). DD-PBE0's and HISS's differed from the RPA's by 2 and 4% of it (root mean squares).", "lab_check": "No energy or level of this defect in an amorphous film was compared with a measurement, so those and their trends with composition are unchecked. We found no sound measured energy of a peroxide of In, Ga or Zn. In crystals, the enthalpies of making Li₂O₂, SrO₂ and BaO₂ from their metals' oxides and O₂ were compared with measured ones, at 298 K and with r²SCAN's harmonic modes. HSE06's were too high by 0.29 eV for each added O (a root mean square; 49% of their size), which misses our bar of 0.2 eV, DD-PBE0's by 49%, HISS's by 41% and r²SCAN's by 27%. HSE06's changes between metals were off by 17% of the measured changes, within our bar of 50%. HSE06's gap of amorphous InGaZnO₄ is 21% under measured ones, and DD-PBE0's and HISS's are 8 to 9% over.", "cell": {"atoms": "Ga72 O108", "side_Å": 12.74, "film's_density_g/cm³": 5.26}, "site": "cell 3, site 144, an O that was chosen at random, apart from its cell's others", "cell's_gap_eV": {"r²SCAN": 2.41, "HSE06": 3.58, "DD-PBE0": 4.88, "HISS": 4.64, "HSE06, relaxed": 3.61}, "calculated_static_permittivity_in_the_correction": 11.1, "charges": [{"charge": "0", "starting_structures": "57", "it_is": "a peroxide ion", "bonds": ["O–O at 1.462 Å"], "its_anions": [{"atom": "O", "its_metals_(and_how_many_O_each_has)": "Ga at 1.97 Å (5 O), Ga at 1.98 Å (5 O)", "Bader_charge_e": -0.72}, {"atom": "O", "its_metals_(and_how_many_O_each_has)": "Ga at 1.94 Å (5 O), Ga at 1.95 Å (5 O)", "Bader_charge_e": -0.73}], "from_the_chosen_site_Å": 4.86, "film's_change": {"furthest_move": "O by 0.63 Å", "move_over_0.5_Å": "2 O"}, "atoms_within_3.5_Å_xyz": "O 0.29 0.67 -0.03; O -0.29 -0.67 0.03; Ga -1.97 -0.17 0.86; Ga 1.23 -1.81 0.44; Ga 1.99 1.22 0.82; Ga 0.17 1.98 -1.50; O 1.92 -0.45 1.64; O -1.08 0.87 -2.39; O -1.46 0.80 2.37; O 2.21 -1.57 -1.13; O -2.74 1.10 -0.20; O 1.16 2.74 -0.07; O 0.08 -3.29 -0.19; O -2.52 -1.94 0.89", "its_own_atoms'_wavenumbers_cm⁻¹": [892, 622, 536, 396, 295, 227], "formation_energy_eV": {"r²SCAN": 0.8, "HSE06": 0.96, "DD-PBE0": 0.92, "HISS": 0.87, "HSE06, relaxed": 0.94}, "to_add_for_a_free_energy_eV": {"against": "0.2 bar of O₂"}}, {"charge": "−1", "starting_structures": "15", "its_anions": [{"atom": "O", "its_metals_(and_how_many_O_each_has)": "Ga at 1.99 Å (6 O), Ga at 2.02 Å (6 O), Ga at 2.16 Å (6 O)", "Bader_charge_e": -0.93, "spin": 0.64}], "atoms_with_at_least_0.1_of_the_hole's_spin": [{"atom": "O", "its_metals_(and_how_many_O_each_has)": "Ga at 1.99 Å (6 O), Ga at 2.02 Å (6 O), Ga at 2.16 Å (6 O)", "Bader_charge_e": -0.93, "spin": 0.64, "is_the_defect's_own_atom": true}, {"atom": "O", "its_metals_(and_how_many_O_each_has)": "Ga at 1.83 Å (5 O), Ga at 1.84 Å (5 O), Ga at 2.00 Å (6 O)", "Bader_charge_e": -1.2, "spin": 0.23, "from_the_first_Å": 2.32, "is_the_defect's_own_atom": false}], "from_the_chosen_site_Å": 5.2, "film's_change": {"furthest_move": "O by 0.45 Å"}, "atoms_within_3.5_Å_xyz": "O 0.00 0.00 0.00; Ga 0.69 -1.38 1.25; Ga 1.04 -0.29 -1.71; Ga -0.96 1.16 1.55; O 2.04 0.98 -0.53; O -0.53 -0.44 2.49; Ga -1.60 1.41 -1.47; O 0.11 1.38 -2.21; O 2.01 -1.60 -0.47; O -0.88 -2.37 0.81; O -1.57 2.31 0.18; O -2.48 -0.29 -1.46; O 2.14 -0.20 1.97; O 0.66 2.16 2.05; O -0.02 -1.78 -2.50; Ga -2.06 -1.39 1.82; O -2.82 0.17 1.30; Ga 3.18 -0.11 0.41; Ga 1.67 2.52 -1.46; Ga -1.90 -1.83 -2.24", "formation_energy_eV": {"r²SCAN": -0.52, "HSE06": -0.32, "DD-PBE0": -0.85, "HISS": -0.71, "HSE06, relaxed": -0.34}, "of_which_the_images'_correction_in_r²SCAN_eV": 0.12, "the_hole_as_it_relaxed_in_HSE06_directly,_with_that_method's_lengths_and_spins": {"its_anions": [{"atom": "O", "its_metals_(and_how_many_O_each_has)": "Ga at 1.99 Å (6 O), Ga at 2.04 Å (6 O), Ga at 2.20 Å (6 O)", "spin": 0.73}], "atoms_with_at_least_0.1_of_the_hole's_spin": [{"atom": "O", "its_metals_(and_how_many_O_each_has)": "Ga at 1.99 Å (6 O), Ga at 2.04 Å (6 O), Ga at 2.20 Å (6 O)", "spin": 0.73, "is_the_defect's_own_atom": true}, {"atom": "O", "its_metals_(and_how_many_O_each_has)": "Ga at 1.82 Å (5 O), Ga at 1.83 Å (5 O), Ga at 1.99 Å (6 O)", "spin": 0.18, "from_the_first_Å": 2.32, "is_the_defect's_own_atom": false}], "from_the_chosen_site_Å": 5.21, "from_the_other_charges'_forms_Å": {"0": 2.7, "−2": 0.3}, "film's_change": {"furthest_move": "O by 0.44 Å"}, "formation_energy_eV": {"HSE06, relaxed": -0.34}}}, {"charge": "−2", "starting_structures": "39", "it_is": "an oxide ion", "its_anions": [{"atom": "O", "its_metals_(and_how_many_O_each_has)": "Ga at 1.88 Å (6 O), Ga at 1.89 Å (6 O), Ga at 2.01 Å (6 O)", "Bader_charge_e": -1.34}], "from_the_chosen_site_Å": 5.24, "film's_change": {"furthest_move": "Ga by 1.12 Å", "move_over_0.5_Å": "2 Ga and 2 O", "bonds_broken": "2 Ga–O", "bonds_made": "3 Ga–O"}, "atoms_within_3.5_Å_xyz": "O 0.00 0.00 0.00; Ga 0.82 -1.39 0.95; Ga -0.81 1.16 1.26; Ga 1.06 -0.15 -1.70; O -0.32 -0.64 2.54; O 2.13 -1.51 -0.63; O -0.75 -2.48 0.76; Ga -1.54 1.52 -1.64; O 0.20 1.47 -2.28; O 2.36 1.07 -0.86; O -1.49 2.40 0.00; O -2.62 0.17 1.13; O 2.29 -0.11 1.74; O -0.01 -1.63 -2.38; Ga -1.97 -1.43 1.63; O 0.77 2.20 1.85; O -2.48 -0.15 -1.70; Ga 3.33 -0.02 0.18", "its_own_atoms'_wavenumbers_cm⁻¹": [593, 552, 339], "highest_filled_Kohn–Sham_level,_where_it's_over_the_valence_edge_and_lies_at_the_defect,_from_the_conduction_edge_eV": {"r²SCAN": -1.66, "HSE06": -2.84, "DD-PBE0": -4.14, "HISS": -3.92, "HSE06, relaxed": -2.87}, "formation_energy_eV": {"r²SCAN": -2.12, "HSE06": -2.35, "DD-PBE0": -3.44, "HISS": -3.26, "HSE06, relaxed": -2.4}, "of_which_the_images'_correction_in_r²SCAN_eV": 0.48, "to_add_for_a_free_energy_eV": {"against": "0.2 bar of O₂"}}], "between_the_charges'_forms_in_r²SCAN_Å": {"0 and −1": 2.7, "0 and −2": 2.9, "−1 and −2": 0.3}, "levels_from_the_conduction_edge_eV": {"(0/−2)": {"r²SCAN": -1.46, "HSE06": -1.66, "DD-PBE0": -2.18, "HISS": -2.06, "HSE06, relaxed": -1.67}, "(0/−1)": {"r²SCAN": -1.32, "HSE06": -1.28, "DD-PBE0": -1.77, "HISS": -1.58, "HSE06, relaxed": -1.29}, "(−1/−2)": {"r²SCAN": -1.6, "HSE06": -2.03, "DD-PBE0": -2.59, "HISS": -2.55, "HSE06, relaxed": -2.06}}, "those_levels_over_the_valence_edge_eV": {"(0/−2)": {"r²SCAN": 0.95, "HSE06": 1.92, "DD-PBE0": 2.7, "HISS": 2.58, "HSE06, relaxed": 1.94}, "(0/−1)": {"r²SCAN": 1.09, "HSE06": 2.3, "DD-PBE0": 3.11, "HISS": 3.07, "HSE06, relaxed": 2.32}, "(−1/−2)": {"r²SCAN": 0.81, "HSE06": 1.54, "DD-PBE0": 2.29, "HISS": 2.09, "HSE06, relaxed": 1.55}}, "correlation_energy_U,_the_second_electron's_level_less_the_first's_eV": {"r²SCAN": -0.28, "HSE06": -0.76, "DD-PBE0": -0.82, "HISS": -0.98, "HSE06, relaxed": -0.77}, "stablest_of_these_charges_at_the_conduction_edge,_before_any_hop": {"r²SCAN": "−2", "HSE06": "−2", "DD-PBE0": "−2", "HISS": "−2", "HSE06, relaxed": "−2"}, "those_methods_agree_on_it": true, "notes": ["At charge −2, this is the form into which it settled while its hops were searched, 0.11 eV under the first search's lowest in r²SCAN.", "At charge −2, the film doesn't go back once the defect is undone, but in r²SCAN stays 0.78 eV over where it began."], "note_on_the_runs": "A run of rough relaxations has up to four, with the time of all and the steps of the longest.", "run_times": ["rough r²SCAN relaxations of a search, in our DFT code, 46 runs (180 to 181 atoms): 94 to 1,221 s each on 4 vCPUs (AMD EPYC, Intel Xeon).", "relaxations with a learned potential, and not DFT, 2 runs (181 atoms): 7 to 9 s each on one shared H100.", "r²SCAN relaxation and single point, in our DFT code, 8 runs (180 to 181 atoms): 191 to 631 s each on 8 vCPUs (AMD EPYC, Intel Xeon).", "single points in HSE06, DD-PBE0, HISS, with the search for lower states, in our DFT code, 5 runs (181 atoms): 37 to 112 s each on one H100.", "HSE06 relaxation and single point, in our DFT code, 7 runs (181 atoms): 21 to 58 s each on one H100.", "r²SCAN force constants by finite differences, in our DFT code, 4 runs (180 to 181 atoms): 211 to 440 s each on 8 vCPUs (AMD EPYC).", "the molecule O₂ in each method, in our DFT code (2 atoms): 46 s on one H200.", "rough r²SCAN relaxations of a search, in our DFT code (180 atoms): 42 s on 8 vCPUs (AMD EPYC).", "single points in HSE06, DD-PBE0, HISS, with the search for lower states, in our DFT code (180 atoms): 44 s on one H200.", "HSE06 relaxation and single point, in our DFT code (180 atoms): 22 s on one H200.", "single points in r²SCAN, HSE06, DD-PBE0, HISS, with the search for lower states, in our DFT code (180 atoms): 117 s on one H200.", "single points in HSE06, with the search for lower states, in our DFT code (180 atoms): 40 s on one H200."]}